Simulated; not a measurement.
{"subject": "Segregation of Ta in place of Ni to the Σ3 (111)[1-10] symmetric tilt boundary of NiAl (CsCl type)", "series": ["Guests in place of Ni at the Σ3 (111)[1-10] symmetric tilt boundary of NiAl (CsCl type), in which the guest changes", "Ta in place of Ni at the grain boundaries of NiAl (CsCl type), in which the boundary changes"], "method": "Plane-wave PAW r²SCAN, at a cutoff of 480 eV, with no spin–orbit coupling, zero-point energy or entropy. The periodic cell has 128 sites and one guest for every 0.57 nm² of the boundary, 8.1 Å from its images. Its size is fixed, and its second boundary, whose atoms are held, is 13.6 Å away. The learned potential PET-MAD proposed forms at the boundary from 24 starts. r²SCAN relaxed 2 of those forms, mostly the likeliest to be lowest. The perfect crystal, in a cell of 128 sites, was searched likewise. Throughout, the perfect crystal included, the guest replaces one Ni atom. It may prefer another sort of site, which isn't compared here. A guest beside a vacancy wasn't tried, and a large one may lie lower there. Relaxations ran to 0.015 eV/Å, looser than the program's default, on 6 k-points with a Gaussian smearing of 0.25 eV. Each energy is a single point on 35 k-points, at a smearing of 0.15 eV, with a search for lower electronic states, extrapolated to no smearing. In those the program solves a few k-points and interpolates to the rest, which isn't its default, and the search's trials take a coarser mesh. The other cells' meshes are about as dense. The other methods are such single points on r²SCAN's lowest structures, scaled to their own volume of NiAl: PBEsol (360 eV, lengths × 0.9993) and RPBE (360 eV, lengths × 1.0186). Neighbours are an element's atoms up to 1.25 times as far as its nearest. A segregation energy is a form's energy less that of the guest's lowest form in the perfect crystal, so a negative one means that the boundary binds it. The perfect crystal's lowest form was also relaxed in r²SCAN in a cell of 432 sites. That changes its lowest energy by -0.10 eV in r²SCAN, and the segregation energies count from there. PBEsol and RPBE take r²SCAN's change. Whether the guest would dissolve or precipitate isn't tested.", "known_errors": "In our tests on 6 cases in conducting compounds, twice the area moved the lowest segregation energy by 0.03 eV on average (3% of the mean size, and at most 0.05 eV), and the change in the work of separation by 0.02 eV on average (2% of the mean size, and at most 0.03 eV). Harder searches on other potentials found a form over 0.05 eV lower, in the bulk or at the boundary, in 1 of 20 random cases, and on the faces in 1 of 20. The wider cells were of NiAl, RuAl and TiN, the searches were in those, ZrN and TaN, and neither had a silicide or an antisite. ", "lab_check": "Too few measurements could be compared to pass or fail our segregation energies in conducting compounds. Against the only one, a loosely measured free energy in NiAl, r²SCAN bound the guest too strongly, by 438% of the measured size.", "clean_boundary": {"method": "r²SCAN", "crystal": "CsCl type", "sigma": 3, "disorientation_deg": 60.0, "energy_J_m2": 0.834, "excess_volume_A": 0.34, "work_of_separation_J_m2": 3.69, "roomiest_hole_radius_A": 1.94, "roomiest_hole_radius_in_the_bulk_A": 1.6, "repeat_in_coincidence_cells": 1, "found_by": "A search of 665 trials on interatomic potentials, ranked by the learned PET-MAD, varied the grains' slide, the boundary's number of atoms and its repeat, at the crystal's composition. r²SCAN relaxed the lowest candidates, and this is the lowest of those that ended soundly, or the simplest that ties with it."}, "in_the_perfect_crystal": [{"form": "in place of Ni", "r²SCAN": {"site_without_the_guest": {"neighbours": "8 Al at a mean 2.48 Å and 6 Ni at a mean 2.86 Å", "Voronoi_volume_A3": 11.7}, "guest_to_neighbours_A": {"Al": [2.62, 2.62, 2.62, 2.62, 2.62, 2.62, 2.62, 2.62], "Ni": [2.85, 2.85, 2.86, 2.86, 2.86, 2.86]}, "guest_Voronoi_volume_A3": 13.2, "largest_move_of_the_host_A": 0.14, "guest_Bader_charge_e": -1.53}}], "at_the_boundary": [{"form": "in place of Ni, 2.6 Å from the plane", "such_places_per_nm2": 14.08, "r²SCAN": {"site_without_the_guest": {"neighbours": "8 Al at a mean 2.51 Å and 6 Ni at a mean 2.81 Å", "Voronoi_volume_A3": 11.9}, "guest_to_neighbours_A": {"Al": [2.61, 2.62, 2.62, 2.66, 2.67, 2.67, 2.68, 2.69], "Ni": [2.65, 2.66, 2.66, 2.9, 2.9, 2.91]}, "guest_Voronoi_volume_A3": 13.1, "largest_move_of_the_host_A": 0.17, "guest_Bader_charge_e": -0.41, "segregation_energy_eV": -0.72}}, {"form": "in place of Ni, 1.2 Å from the plane", "such_places_per_nm2": 14.08, "r²SCAN": {"site_without_the_guest": {"neighbours": "7 Al at a mean 2.49 Å and 4 Ni at a mean 2.63 Å", "Voronoi_volume_A3": 11.8}, "guest_to_neighbours_A": {"Ni": [2.28, 2.81, 2.81, 2.83], "Al": [2.61, 2.62, 2.62, 2.65, 2.76, 2.76, 2.77]}, "guest_Voronoi_volume_A3": 14.1, "largest_move_of_the_host_A": 0.25, "guest_Bader_charge_e": -1.08, "segregation_energy_eV": 0.09}}], "lowest_form": {"segregation_energy_eV": {"r²SCAN": -0.72, "PBEsol": -0.66, "RPBE": -0.61}, "agreement": "The methods agree on the sign. In r²SCAN, PBEsol and RPBE the boundary binds the guest. They span 0.11 eV, or 15% of the largest."}, "cohesion": {"method": "The cell is parted at the weakest cut that was found for the clean boundary (others may be as weak) by 13 Å of vacuum, with a dipole correction, and relaxed. The change in the work of separation is the guest's energy on the faces less that in its lowest form at the boundary (Rice and Wang's measure), so a positive one strengthens it and a negative one embrittles it. This is ideal brittle parting, with no plasticity, and it matters only as far as the guest gathers there. r²SCAN relaxed 2 of the potential's forms on the faces.", "lab_check": "Too few measurements could be compared to pass or fail our changes to cohesion in conducting compounds. r²SCAN had the right sign for 0 of 2 guests that mechanical tests find to strengthen NiAl's boundaries, or for 2 of 2 with the guest left where the cut finds it. No other compound was checked.", "doubts": ["Some of these results are doubtful; see the notes after them."], "with_the_guest_in_its_lowest_form_on_or_just_under_either_face": {"form": "in place of Ni, 1.1 Å beneath the outermost plane of a face that ends in Ni", "r²SCAN": {"site_without_the_guest": {"neighbours": "7 Al at a mean 2.50 Å and 6 Ni at a mean 2.79 Å", "Voronoi_volume_A3": 13.1}, "guest_to_neighbours_A": {"Ni": [2.49, 2.49, 2.49, 3.0, 3.0, 3.0], "Al": [2.63, 2.63, 2.63, 2.75, 2.75, 2.75, 2.8]}, "guest_Voronoi_volume_A3": 14.9, "largest_move_of_the_host_A": 0.29, "guest_Bader_charge_e": 0.55, "change_in_work_function_eV": 0.1, "segregation_energy_eV": -1.52}, "change_in_work_of_separation_eV_per_guest": {"r²SCAN": -0.8, "PBEsol": -0.77, "RPBE": -0.63}, "at_this_coverage": {"r²SCAN": {"J_m2": -0.23, "percent_of_the_clean_work": -6.1}}, "agreement": "The methods agree on the sign. In r²SCAN, PBEsol and RPBE it lowers the work of separation of the boundary. They span 0.17 eV, or 21% of the largest."}, "with_the_guest_left_where_that_cut_finds_it": "the same form", "notes_on_the_results": {"doubts": ["So its faces are metastable, and the value of a guest that disturbs them is unsure by up to about 0.7 eV."]}}, "structure": {"about": "The lowest form at the boundary, relaxed in r²SCAN, in Å, from the guest outwards. The boundary is normal to z.", "cell": [[8.1, 0.0, 0.0], [4.05, 7.015, 0.0], [0.0, 0.0, 27.127]], "atoms": "Ta 0.00 0.00 0.00; Al -2.13 -1.23 0.88; Al 0.00 2.46 0.89; Al 2.14 -1.23 0.88; Ni -1.99 1.15 1.33; Ni 0.00 -2.30 1.33; Ni 2.00 1.15 1.33; Al 2.12 1.22 -1.05; Al -2.12 1.22 -1.05; Al 0.00 -2.45 -1.05; Al 0.00 0.00 -2.68; Al 0.00 0.00 2.69; Ni 0.00 2.32 -1.74; Ni 2.01 -1.16 -1.75; Ni -2.01 -1.16 -1.75; Ni -4.05 -0.01 -0.02; Ni -2.03 -3.50 -0.02; Ni 2.04 1.18 -3.50; Ni -2.05 1.18 -3.50; Ni 0.00 -2.37 -3.50; Ni -2.03 1.18 3.73; Ni 0.01 -2.35 3.73; Ni 2.04 1.17 3.73; Al 4.05 2.34 0.76; Al -4.05 -2.34 -0.96; Al 2.08 3.48 2.58; Al 4.05 0.05 2.58; Al -4.05 -0.02 -2.60; Al -2.04 -3.50 -2.60; Al 0.00 2.34 -4.27; Al 2.03 -1.18 -4.27; Al -2.03 -1.18 -4.27; Ni -4.05 -2.34 1.43; Al -2.03 -1.17 4.35; Al 0.00 2.35 4.35; Al 2.04 -1.17 4.35; Ni 4.05 2.34 -1.88; Ni 0.00 0.00 -5.07; Ni 0.01 0.00 5.15; Ni -4.05 -2.34 -3.39; Ni -4.04 -2.34 3.74; Al 4.05 2.34 -4.31; Al 2.02 1.16 -5.94; Al -2.02 1.16 -5.94; Al 4.05 2.34 4.35; Al 0.00 -2.34 -5.94; Ni 2.02 3.51 -5.08; Ni -2.02 3.51 -5.08; Ni -4.05 -0.01 -5.08; Al -2.02 1.17 6.08; Al 0.00 -2.34 6.08; Al 2.03 1.17 6.08; Ni -4.05 0.01 5.15; Ni -2.03 3.50 5.15; Ni 2.03 3.51 5.15; Ni -6.06 -3.50 -0.02; Ni 0.00 2.34 -6.75; Ni 2.03 -1.18 -6.75; Ni -2.03 -1.17 -6.75; Ni 0.00 2.34 6.86; Ni 2.03 -1.17 6.86; Ni -2.02 -1.17 6.86; Al 6.03 3.48 2.58; Al -6.06 -3.50 -2.60; Al 0.00 0.00 -7.52; Al -4.05 -2.34 -5.92; Al 0.00 0.00 7.67; Al -4.05 -2.34 6.09; Ni 4.05 2.34 -6.78; Ni 4.05 2.34 6.86; Al 2.02 3.51 -7.52; Al -2.02 3.51 -7.52; Al -4.05 -0.01 -7.52; Al -2.02 3.51 7.67; Al -4.05 0.00 7.67; Al 2.02 3.51 7.67; Ni 2.02 1.17 -8.46; Ni -2.03 1.17 -8.46; Ni -0.01 -2.35 -8.46; Ni -2.03 1.17 8.53; Ni 0.00 -2.34 8.53; Ni 2.03 1.17 8.53; Al -0.01 2.33 -9.28; Al 2.02 -1.17 -9.28; Al -2.03 -1.17 -9.28; Al 0.00 2.34 9.33; Al 2.02 -1.17 9.33; Al -2.02 -1.17 9.33; Ni -4.06 -2.34 -8.46; Ni -4.05 -2.34 8.53; Ni -0.01 0.00 -9.85; Ni 0.00 0.00 10.14; Al 4.04 2.33 -9.28; Al 4.05 2.34 9.34; Ni 2.02 3.50 -9.85; Ni 4.04 0.00 -9.85; Ni 2.02 3.51 10.14; Ni -2.02 3.51 10.14; Ni -4.05 0.00 10.14; Al -2.03 1.17 11.00; Al 2.02 1.17 11.00; Al 0.00 -2.34 11.00; Al 2.02 1.16 -11.03; Al -2.03 1.16 -11.03; Al -0.01 -2.34 -11.03; Al -4.05 -2.34 11.00; Al -4.06 -2.34 -11.03; Ni 0.00 2.34 11.82; Ni 2.02 -1.17 11.82; Ni -2.03 -1.17 11.82; Ni 6.07 3.50 -9.85; Ni -0.01 0.00 -12.22; Al 0.00 0.00 12.58; Ni 4.05 2.34 11.82; Ni 2.02 3.50 -12.22; Ni 4.04 0.00 -12.22; Al -0.01 2.33 -12.79; Al 2.02 -1.17 -12.79; Al -2.03 -1.17 -12.79; Al 2.02 3.50 12.58; Al 4.05 0.00 12.58; Al 4.04 2.33 -12.79; Ni 2.02 1.16 13.52; Ni -2.03 1.16 13.52; Ni -0.01 -2.34 13.52; Ni 6.07 3.50 -12.22; Ni -4.06 -2.34 13.52; Al 6.07 3.50 12.58"}, "run_times": ["relaxations with the learned potential PET-MAD, which propose the guest's sites, 3 runs (128 atoms): 65 to 71 s each on 16 vCPUs (AMD EPYC, Intel Xeon).", "r²SCAN relaxation, 11 runs (128 atoms): 86 to 945 s each on 8 vCPUs (AMD EPYC, Intel Xeon).", "r²SCAN single point, with a search for lower electronic states, in the DFT code, 2 runs (128 atoms): 30 to 32 s each on one H200.", "r²SCAN single point, with a search for lower electronic states, in the DFT code, 4 runs (128 to 432 atoms): 42 to 261 s each on one H100.", "PBEsol stresses of the perfect crystal, for its lattice, in the DFT code (2 atoms): 5 s on 16 vCPUs (AMD EPYC).", "PBEsol single point, with a search for lower electronic states, in the DFT code (128 atoms): 22 s on one H200.", "PBEsol single point, with a search for lower electronic states, in the DFT code, 5 runs (128 atoms): 56 to 624 s each on 16 vCPUs (AMD EPYC, Intel Xeon).", "RPBE stresses of the perfect crystal, for its lattice, in the DFT code (2 atoms): 7 s on 16 vCPUs (AMD EPYC).", "RPBE single point, with a search for lower electronic states, in the DFT code (128 atoms): 24 s on one H200.", "RPBE single point, with a search for lower electronic states, in the DFT code, 5 runs (128 atoms): 88 to 307 s each on 16 vCPUs (AMD EPYC, Intel Xeon).", "r²SCAN single point, with a search for lower electronic states, in the DFT code, 5 runs (128 atoms): 340 to 934 s each on 16 vCPUs (AMD EPYC, Intel Xeon).", "r²SCAN relaxation (432 atoms): 17 s on one H100."]}